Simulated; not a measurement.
{"formula": "AuIn3O6", "space_group": "P-1", "property": "effective masses", "method": {"name": "r²SCAN without spin–orbit coupling or phonons, as the bare bands' conductivity masses, averaged over each edge's carriers at 300 K", "program": "The DFT code and BoltzTraP2 26.3.1", "known_error": "We have no test on the edges of a gap that may lie between d levels, whose masses depend strongly on the functional."}, "notes": ["A carrier's mass is the harmonic mean over directions.", "The distance to the next band is the least at one k-point, among the states within 0.1 eV of the edge.", "Coordinates of k are in the reciprocal axes of the conventional cell.", "The remaining notes are on the crystal's structure and ground state.", "The gap of an oxide of Zn, Cd, In or tetravalent Sn in r²SCAN is often half the real one."], "values": {"electron_mass_mₑ": 0.24, "electron_masses_by_direction_mₑ": {"at 19° from c": 0.21, "at 11° from the normal to the ac plane": 0.24, "at 19° from the normal to the bc plane": 0.29}, "electron_density_of_states_mass_mₑ": 0.24, "effective_density_of_conduction_states_at_300_K_per_cm3": 3e+18, "conduction_bottom_at": "Γ", "distance_to_the_next_conduction_band_eV": 1.05, "hole_mass_mₑ": 1.6, "hole_masses_by_direction_mₑ": {"at 10° from the normal to the ac plane": 0.78, "at 9° from [10−1]": 2.6, "at 21° from a": 5.0}, "hole_density_of_states_mass_mₑ": 2.1, "effective_density_of_valence_states_at_300_K_per_cm3": 7.5e+19, "valence_top_at": "zone-boundary point k = (0.5, 0, 0)", "distance_to_the_next_valence_band_eV": 0.16}, "structure": {"cell": {"a": 3.348, "b": 5.414, "c": 6.964, "alpha": 88.53, "beta": 78.33, "gamma": 89.06}, "sites": [["Au", "1a", 0, 0, 0], ["In", "1b", 0, 0, 0.5], ["In", "2i", 0.3833, 0.5277, 0.7626], ["O", "2i", 0.1162, 0.1949, 0.2223], ["O", "2i", 0.1775, 0.6717, 0.0938], ["O", "2i", 0.4715, 0.255, 0.5409]], "relaxed_in": "r²SCAN", "starting_structure": "a calculated one, made by putting other elements into a structure from the Materials Project or the Crystallography Open Database and relaxing it with the learned potential PET-OMat"}, "ground_state": {"method": "r²SCAN", "program": "dft", "energy_above_hull_meV_per_atom": 31, "magnetic_order": "none"}, "run_times": {"this_property": ["r²SCAN single point with band energies, 5 runs (10 atoms, 84 k-points): from 9 s (bands at 272 k-points) to 12 s (bands at 303 k-points) on 16 vCPUs (AMD EPYC), summing to 49 s.", "BoltzTraP2, band interpolation and Boltzmann transport (10 atoms, 3 bands, 753 irreducible k-points): 14 s on 4 vCPUs (Intel Xeon).", "Together these used 14 vCPU-minutes."]}}